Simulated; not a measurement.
{"formula": "Tl2RaBr8", "space_group": "C2/m", "property": "refractive index and optical absorption", "method": {"name": "r²SCAN+rVV10 by independent particles, moved to HSE06's gap, without excitons, local fields, phonons or spin–orbit coupling", "program": "dft", "known_error": "In our tests on 54 crystals with direct gaps over 1.2 eV, it missed the refractive index measured below the gap by 3% on average, while Abbe numbers were about a quarter too high, and absorption near the edge was often only half the measured."}, "notes": ["Local fields would lower the index and the absorption most for light polarised perpendicular to its chains. If p, d or f levels of Tl form a band edge, spin–orbit coupling mixes them, which can shrink the spread between polarisations.", "The onsets share the error of HSE06's gap. In our tests on 150 semiconductors to which it gave 1 to 4 eV, HSE06 missed the measured gap by 0.3 eV on average, and was up to about 1 eV too narrow in ionic ones.", "The remaining notes are on the crystal's structure and ground state.", "Nearly all the compounds of Ra from which the hull is built are copies of like elements' compounds, so a missing competing phase is likelier than usual.", "The gap of a halide in r²SCAN+rVV10 is typically 25 to 35% too narrow, by our tests."], "caution": "Some of these results are doubtful; see the notes after them.", "structure": {"cell": {"a": 14.73, "b": 7.416, "c": 7.94, "beta": 108.41}, "sites": [["Tl", "4i", 0.2195, 0, 0.7064], ["Ra", "2a", 0, 0, 0], ["Br", "4i", 0.1886, 0, 0.3604], ["Br", "4i", 0.4032, 0, 0.8074], ["Br", "8j", 0.1242, 0.2597, 0.7928]], "relaxed_in": "r²SCAN+rVV10", "starting_structure": "a guess, made by putting other elements into another crystal's structure, with its cell estimated from like compounds, by learned potentials and a fit to DFT's volumes"}, "values": {"refractive_index_at_long_wavelengths": 2.01, "electronic_permittivity": 4.05, "refractive_index_at_589_nm": 2.17, "refractive_index_at_589_nm_by_polarisation": {"perpendicular to the ab plane": 2.08, "along b": 2.17, "along a": 2.26}, "birefringence_at_long_wavelengths": 0.152, "birefringence_at_589_nm": 0.186, "abbe_number": null, "onset_of_direct_absorption_at_1_per_μm_eV": 2.49, "onset_above_band_gap_eV": 0.06, "onset_of_direct_absorption_at_10_per_μm_eV": 2.96, "direct_absorption_at_589_nm_per_μm": 0, "efficiency_of_an_ideal_solar_cell_0.5_μm_thick_by_direct_absorption_percent": 12.1}, "ground_state": {"method": "r²SCAN+rVV10", "program": "dft", "energy_above_hull_meV_per_atom": 57, "magnetic_order": "none"}, "notes_on_the_results": {"notes": ["Every transition is moved up by 0.68 eV, which makes the least direct gap 2.44 eV, as in HSE06. That is also its band gap, to within 0.02 eV.", "The transition across r²SCAN+rVV10's least direct gap, at Γ, is allowed: its Kane energy 2|p|²/m is 1.18 eV, as a mean over polarisations.", "Some polarisation reaches 1 per μm at 2.45 eV, and at 2.76 eV all of them do, a spread of 0.32 eV. The first polarisation lies along b and the last at 10° from a, 90° apart.", "Up to 9 eV, the mean ε₂, smoothed by 0.1 eV, has peaks of 3.8 at 3.5 eV, 3.3 at 5.3 eV and 4.5 at 8.4 eV.", "The mean index rises by 0.2284 from 656 to 486 nm, for an Abbe number of 5.1, which doesn't count, since the crystal absorbs at or near those wavelengths.", "Sunlight (AM1.5G) offers 7.1 mA/cm² above the band gap of 2.43 eV, of which a film 500 nm thick on a mirror, with no reflection at its front, absorbs 6.2. With only the radiative loss of a perfect absorber with that gap, a film's efficiency would be 12.1%.", "Spin–orbit coupling, which is left out, narrows the least direct gap by 0.10 eV, and may move the onsets by as much."]}, "run_times": {"this_property": ["HSE06 single point with band energies (11 atoms, 3×3×3 k-mesh, bands at 8 k-points): 35 s on 16 vCPUs (Intel Xeon).", "r²SCAN+rVV10 single point with independent-particle optics, 2 runs (11 atoms, 48 k-points): 93 s (1 k-point for the optics, 29 empty bands) and 11 min (75 empty bands, k·p interpolation between the k-points) on 4 vCPUs (Intel Xeon).", "Together these used 59 vCPU-minutes."]}}